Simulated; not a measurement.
{"formula": "Y10C3Bi4", "space_group": "I4/mmm", "property": "optical response and colour of a metal", "method": {"name": "r²SCAN+rVV10", "program": "dft", "known_error": "In our tests on 21 metals, its reflectance near 633 nm missed the measured one by 4 percentage points in the median, but by 19 to 28 in copper, TiN and AuAl₂, and in an earlier test by 38 in VN."}, "notes": ["The spectrum is that of independent particles, without local fields or spin–orbit coupling. The free electrons' damping isn't calculated, but taken as 0.1 eV. The transitions between bands are smeared by 0.1 eV, and their lifetimes, which would smooth peaks and dips, are left out.", "A reflectance is a flat surface's at normal incidence, and the colour is that of its mirror reflection in daylight. They and ε are means over polarisations. The film is free-standing and has that mean ε, and the sunlight is AM1.5G. The sphere is far smaller than the wavelength, and a value for a range is a mean over photon energy. The dip is the lowest clear local minimum from 390 to 750 nm, and its place is only rough.", "The lowest plasmon is taken as the first energy at which ε₁ rises through zero with an ε₂ under 2, or under 5 if that zero is sharp. The strongest peak of energy loss can lie far higher. Over 8 eV ε₁ often grazes zero, so the plasmon can be many eV wide, and another zero could have counted. Its energy hasn't been tested against measurement."], "structure": {"cell": {"a": 4.867, "c": 35.378}, "sites": [["Y", "4c", 0, 0.5, 0], ["Y", "4e", 0, 0, 0.069], ["Y", "4e", 0, 0, 0.2076], ["Y", "8g", 0, 0.5, 0.1369], ["C", "2a", 0, 0, 0], ["C", "4e", 0, 0, 0.14], ["Bi", "4e", 0, 0, 0.2984], ["Bi", "4e", 0, 0, 0.4313]], "relaxed_in": "r²SCAN+rVV10", "starting_structure": "a calculated one from the Alexandria database"}, "values": {"unscreened_plasma_energy_of_free_electrons_eV": 3.24, "least_unscreened_plasma_energy_over_polarisations_eV": 1.8, "polarisation_of_plasmon_and_onset": "across c", "lowest_plasmon_eV": 14.77, "interband_onset_eV": null, "reflectance_percent": {"450 nm": 36, "550 nm": 27, "633 nm": 29, "650 nm": 30}, "permittivity_at_633_nm": {"ε1": 2.1, "ε2": 6.3}, "dip_in_reflectance": {"wavelength_nm": 560, "reflectance_percent": 26}, "interband_ε2": {"0.5 eV": 51, "0.75 eV": 23, "1 eV": 21, "1.25 eV": 19, "1.5 eV": 12, "2 eV": 6.3, "3 eV": 11, "5 eV": 7.8}, "colour_CIELAB": {"L*": 60, "a*": 5, "b*": -10, "C*": 11}, "sunlight_absorbed_by_an_opaque_piece_percent": 53, "daylight_through_a_10_nm_film_percent": 53, "width_of_hyperbolic_range_eV": 0.0, "absorption_of_a_small_sphere_in_water_um2_per_um3": {"400 to 700 nm": 15, "700 to 1350 nm": 11}, "mean_interband_ε2_from_800_to_2500_nm": 22}, "ground_state": {"method": "r²SCAN+rVV10", "program": "dft", "energy_above_hull_meV_per_atom": 11, "magnetic_order": "none"}, "notes_on_the_results": {"notes": ["The free electrons' plasma energy is 3.24 eV (3.8 across c and 1.8 along c). The plasmon is given for light polarised across c, where the crystal conducts best. That polarisation's ε₁ first rises through zero at 1.81 eV, but with an ε₂ of 5.9 that is too damped to count as a plasmon. The lowest zero that is sharp, or has little loss, is the plasmon at 14.77 eV.", "Up to 8 eV, the mean ε₂ of the transitions between bands has a local peak of 17 at 4.2 eV. For light polarised across c, the ε₂ of the transitions between bands is already over 1 at 0.3 eV, the lowest energy that is looked at, so no onset is given. A clear window, in which it stays under 1 just above the plasmon, is looked for only where the plasmon lies under 5 eV.", "Between 0.5 and 5 eV, a small sphere of it in water absorbs with its most prominent peak at 1.76 eV, where its cross-section for each volume is 26 μm² per μm³ and ε is −1.2 + 6.2i for the polarisation that absorbs most. By 5 eV that cross-section has risen further, to 65. The sphere's plasmon needs ε₁ near −3.5 and a small ε₂.", "From 1.12 eV to 1.23 eV, ε₁ is negative for one polarisation and positive for another, and that is the widest of several such stretches. But to count as hyperbolic it has to be larger in size than ε₂ in both, and no such range is 0.05 eV wide. Within that stretch it comes nearest at 1.16 eV, where ε is −7.5 + 22i across c and 1.5 + 18i along c."]}, "run_times": {"this_property": ["r²SCAN+rVV10 single point with independent-particle optics (17 atoms, 243 k-points, 265 bands, k·p interpolation between the k-points): 58 s on 16 vCPUs (AMD EPYC)."]}}